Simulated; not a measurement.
{"formula": "WO3", "space_group": "P4/nmm", "property": "band gap", "method": {"name": "HSE06, without phonons or spin–orbit coupling, but for the values that name the coupling", "program": "dft", "known_error": "In our tests on 150 semiconductors to which it gave 1 to 4 eV, HSE06 missed the measured gap by 0.3 eV on average, and was up to about 1 eV too narrow in ionic ones."}, "notes": ["The change that spin–orbit coupling makes to the gap is from HSE06 made self-consistent with it.", "The remaining notes are on the crystal's structure and ground state.", "A real form can lie above another if it is made at high pressure or temperature. DFT can also misrank two forms, as r²SCAN puts rutile above anatase, and hcp Co above bcc."], "caution": "The crystal's structure or ground state is in some doubt; see the notes after the results.", "structure": {"origin_choice": 2, "cell": {"a": 5.301, "c": 3.969}, "sites": [["W", "2c", 0.25, 0.25, 0.0699], ["O", "2c", 0.25, 0.25, 0.5082], ["O", "4d", 0, 0, 0]], "relaxed_in": "r²SCAN", "starting_structure": "a calculated one from the Materials Project"}, "values": {"band_gap_eV": 1.74, "gap_type": "direct", "valence_top_at": "Γ", "conduction_bottom_at": "Γ", "least_direct_gap_eV": 1.74, "band_gap_with_spin_orbit_eV": 1.7, "least_direct_gap_with_spin_orbit_eV": 1.7}, "measured": ["Measured on WO3 (P21/c): band gap 2.7 eV.", "Measured on WO3 (P21/c): band gap 2.7 eV (indirect).", "Measured on WO3 (phase not stated): band gap 2.7 eV (indirect, approximate).", "Measured on WO3 (P21/c): smallest direct gap 3.5 eV (direct optical gap, photoelectrochemical)."], "ground_state": {"method": "r²SCAN", "program": "dft", "energy_above_hull_meV_per_atom": 10, "band_gap_eV": 0.94, "band_gap_with_spin_orbit_eV": 0.89, "magnetic_order": "none"}, "notes_on_the_results": {"notes": ["The valence bands are as high at Z, to within 0.01 eV.", "The remaining notes are on the crystal's structure and ground state.", "The crystal lies 10 meV per atom above another structure of this formula, a measured one (COD 2106293) in space group P-1."]}, "run_times": {"this_property": ["HSE06 single point with band energies, 2 runs (8 atoms): 21 s (54 k-points, bands at 1 k-point) and 38 s (175 k-points, bands at 4 k-points) on 16 vCPUs.", "HSE06+SOC single point with band energies (8 atoms, 54 k-points, bands at 1 k-point): 50 s on 16 vCPUs (Intel Xeon).", "Together these used 29 vCPU-minutes."]}}